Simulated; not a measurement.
{"formula": "Rb3Tl3CaBr8", "space_group": "R-3m", "property": "refractive index and optical absorption", "method": {"name": "r²SCAN+rVV10 by independent particles, moved to HSE06's gap, without excitons, local fields, phonons or spin–orbit coupling", "program": "dft", "known_error": "In our tests on 54 crystals with direct gaps over 1.2 eV, it missed the refractive index measured below the gap by 3% on average, while Abbe numbers were about a quarter too high, and absorption near the edge was often only half the measured."}, "notes": ["If p, d or f levels of Tl form a band edge, spin–orbit coupling mixes them, which can shrink the spread between polarisations.", "The onsets share the error of HSE06's gap. In our tests on ten halides of Tl or Pb, HSE06 without spin–orbit coupling missed the measured gap by 0.3 eV on average, either way.", "In our tests on five halides of Tl or Pb, HSE06's gap with the coupling was 0.4 to 1.0 eV narrower than the measured one.", "Coordinates of k are in the reciprocal axes of the conventional cell.", "The remaining notes are on the crystal's structure and ground state.", "Without spin–orbit coupling, the gap in r²SCAN+rVV10 of a halide of Tl or Pb is typically about 10% too narrow.", "With spin–orbit coupling a gap in r²SCAN+rVV10 is usually too narrow, so it needn't be nearer the real one than the gap without."], "caution": "Some of these results are doubtful; see the notes after them.", "values": {"refractive_index_at_long_wavelengths": 1.79, "electronic_permittivity": 3.22, "refractive_index_at_589_nm": 1.84, "refractive_index_at_589_nm_by_polarisation": {"across c": 1.85, "along c": 1.82}, "birefringence_at_long_wavelengths": 0.025, "birefringence_at_589_nm": 0.03, "abbe_number": 23, "onset_of_direct_absorption_at_1_per_μm_eV": 4.67, "onset_above_band_gap_eV": 0.3, "onset_of_direct_absorption_at_10_per_μm_eV": 5.11, "direct_absorption_at_589_nm_per_μm": 0, "efficiency_of_an_ideal_solar_cell_0.5_μm_thick_by_direct_absorption_percent": 0.0}, "structure": {"cell": {"a": 9.351, "c": 23.571}, "sites": [["Rb", "9d", 0.5, 0, 0.5], ["Tl", "9e", 0.5, 0, 0], ["Ca", "3a", 0, 0, 0], ["Br", "6c", 0, 0, 0.2522], ["Br", "18h", 0.1471, 0.8529, 0.0712]], "relaxed_in": "r²SCAN+rVV10", "starting_structure": "a calculated one from the Alexandria database"}, "ground_state": {"method": "r²SCAN+rVV10", "program": "dft", "energy_above_hull_meV_per_atom": 41, "magnetic_order": "none"}, "notes_on_the_results": {"notes": ["Every transition is moved up by 0.53 eV, which makes the least direct gap 4.61 eV, as in HSE06. The band gap in HSE06 is 4.37 eV, and without phonons nothing is absorbed between the two.", "The transition across r²SCAN+rVV10's least direct gap, at the zone-boundary point k = (0, 0, 1.5), is allowed: its Kane energy 2|p|²/m is 1.04 eV, as a mean over polarisations (0.00 across c and 3.1 along c).", "Some polarisation reaches 1 per μm at 4.62 eV, and at 4.82 eV all of them do, a spread of 0.21 eV. By axis, it is first reached at 4.82 eV across c and 4.62 eV along c.", "Up to 12 eV, the mean ε₂, smoothed by 0.1 eV, has peaks of 6.9 at 6.4 eV, 4.8 at 7.5 eV and 2.9 at 9.4 eV.", "Spin–orbit coupling, which is left out, narrows the least direct gap by 0.24 eV, and may move the onsets by as much."]}, "run_times": {"this_property": ["HSE06 single point (15 atoms, 2×2×2 k-mesh): 14 s on 16 vCPUs (Intel Xeon).", "r²SCAN+rVV10 single point with independent-particle optics (15 atoms, 3×3×3 k-mesh, 171 bands, k·p interpolation between the k-points): 91 s on 4 vCPUs (Intel Xeon).", "r²SCAN+rVV10 single point with independent-particle optics (15 atoms, 3×3×3 k-mesh, 1 k-point for the optics, 51 empty bands): 55 s on 4 vCPUs (Intel Xeon).", "Together these used 13 vCPU-minutes."]}}